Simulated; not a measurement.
{"formula": "Y2Zr2N3", "space_group": "C2/m", "property": "phonon spectrum", "method": {"name": "harmonic phonons by finite displacements in r²SCAN", "program": "The DFT code for the forces and phonopy 4.13 for the interpolation, with our own scripts for the force constants and sums", "known_error": "In our tests on crystals that r²SCAN makes metals without moments, the entropy at 298 K was typically 2% from the measured one and at worst 13% too low (13 crystals), the highest optical frequency at Γ, without any longitudinal shift, typically 4% and at worst 14% (14), and the zone's boundary wasn't tested."}, "notes": ["The force constants are from frozen waves at 14 distinct wavevectors, on a superlattice that is at least 13 Å across.", "The electrons are smeared by 0.15 eV, which weakens any anomaly that comes from the Fermi surface.", "The sums over the modes are given whether or not the crystal survives to each temperature, and leave out anharmonicity, thermal expansion and the electrons' part.", "The k-points can move a metal's low modes far: in our tests a denser mesh raised one by half in one metal, and made a large imaginary one real in another.", "An instability that the Fermi surface causes between the calculated wavevectors could be missed, as could a weak one to a uniform strain.", "The Debye temperature is that of a Debye spectrum with the same mean frequency, and can lie far from the usual one, which rests on the sound waves.", "The dispersion's lines are in the reciprocal axes of the conventional cell, and run from Γ up to the wave that doubles the primitive cell. A point with * is interpolated, which is least sure for the lowest branches, and can make a real mode imaginary.", "Wavevectors q are in the reciprocal axes of the conventional cell."], "values": {"has_imaginary_modes": false, "highest_frequency_cm-1": 529, "optical_frequencies_at_gamma_cm-1": [140, 158, 171, 183, 192, 195, 218, 244, 260, 375, 382, 412, 416, 436, 445, 447, 494, 526], "frequencies_at_zone_boundary_cm-1": {"q = (1, 0, 0)": [73, 100, 130, 134, 160, 164, 167, 187, 206, 208, 234, 251, 367, 383, 414, 421, 435, 447, 465, 465, 499], "q = (0, 0, 1/2)": [100, 115, 118, 127, 146, 167, 180, 193, 208, 209, 226, 248, 372, 411, 421, 424, 426, 448, 450, 480, 493], "q = (1, 0, 1/2)": [117, 122, 142, 155, 156, 160, 164, 186, 189, 210, 215, 250, 375, 391, 414, 416, 434, 440, 451, 452, 527], "q = (1/2, 1/2, 0)": [149, 155, 165, 173, 177, 187, 199, 199, 218, 223, 226, 256, 391, 420, 425, 426, 431, 448, 458, 477, 521], "q = (1/2, 1/2, 1/2)": [151, 151, 157, 158, 180, 185, 193, 199, 213, 222, 241, 267, 395, 414, 430, 432, 435, 445, 455, 472, 515]}, "dispersion_cm-1": {"(ζ, 0, 0)": {"ζ = 0": [0, 0, 0, 140, 158, 171, 183, 192, 195, 218, 244, 260, 375, 382, 412, 416, 436, 445, 447, 494, 526], "ζ = 1/4*": [27, 31, 54, 139, 156, 170, 178, 196, 196, 219, 242, 258, 373, 382, 413, 416, 436, 446, 447, 495, 522], "ζ = 1/2": [50, 61, 102, 137, 150, 168, 170, 196, 202, 219, 236, 256, 369, 382, 414, 415, 436, 447, 447, 496, 509], "ζ = 3/4*": [67, 87, 131, 139, 145, 165, 166, 195, 206, 211, 233, 253, 367, 383, 414, 417, 435, 447, 452, 485, 500], "ζ = 1": [73, 100, 130, 134, 160, 164, 167, 187, 206, 208, 234, 251, 367, 383, 414, 421, 435, 447, 465, 465, 499]}, "(0, ζ, 0)": {"ζ = 0": [0, 0, 0, 140, 158, 171, 183, 192, 195, 218, 244, 260, 375, 382, 412, 416, 436, 445, 447, 494, 526], "ζ = 1/4*": [88, 102, 142, 160, 174, 176, 187, 204, 212, 214, 244, 254, 389, 417, 417, 422, 426, 434, 457, 495, 526], "ζ = 1/2": [148, 155, 162, 173, 180, 183, 195, 207, 217, 217, 232, 255, 393, 419, 423, 426, 430, 455, 455, 473, 520], "ζ = 3/4*": [112, 138, 143, 154, 170, 173, 188, 192, 215, 218, 225, 249, 390, 398, 411, 422, 427, 455, 463, 469, 509], "ζ = 1": [73, 100, 130, 134, 160, 164, 167, 187, 206, 208, 234, 251, 367, 383, 414, 421, 435, 447, 465, 465, 499]}, "(0, 0, ζ)": {"ζ = 0": [0, 0, 0, 140, 158, 171, 183, 192, 195, 218, 244, 260, 375, 382, 412, 416, 436, 445, 447, 494, 526], "ζ = 1/8*": [30, 33, 56, 142, 159, 168, 177, 194, 199, 218, 240, 259, 379, 381, 416, 416, 435, 446, 448, 486, 524], "ζ = 1/4*": [59, 65, 102, 141, 159, 165, 166, 195, 205, 218, 231, 256, 377, 394, 414, 424, 433, 446, 455, 470, 518], "ζ = 3/8*": [85, 94, 129, 135, 145, 165, 174, 194, 208, 217, 223, 250, 374, 409, 412, 428, 429, 447, 454, 467, 505], "ζ = 1/2": [100, 115, 118, 127, 146, 167, 180, 193, 208, 209, 226, 248, 372, 411, 421, 424, 426, 448, 450, 480, 493]}}, "density_of_states": {"bin_width_cm-1": 40, "percent_of_modes": [0, 1, 4, 13, 18, 15, 5, 0, 0, 6, 19, 12, 5, 1]}, "mean_frequency_cm-1": 292, "mean_frequency_by_element_cm-1": {"Y": 183, "Zr": 191, "N": 432}, "debye_temperature_of_the_mean_frequency_K": 560, "widest_gap_cm-1": 97, "branch_groups": [{"branches": 12, "range_cm-1": [0, 267], "kinetic_energy_percent": {"Y": 49, "Zr": 48}}, {"branches": 9, "range_cm-1": [364, 529], "kinetic_energy_percent": {"N": 97}}], "zero_point_energy_meV_per_atom": 54.3, "vibrational_free_energy_meV_per_atom": {"50 K": 54, "100 K": 53, "200 K": 43, "298 K": 25, "600 K": -70, "1000 K": -253}, "vibrational_entropy_J_per_K_mol_atoms": {"50 K": 0.9, "100 K": 4.8, "200 K": 14.0, "298 K": 21.7, "600 K": 37.4, "1000 K": 49.8}, "isochoric_heat_capacity_J_per_K_mol_atoms": {"50 K": 2.7, "100 K": 9.2, "200 K": 17.3, "298 K": 20.8, "600 K": 23.8, "1000 K": 24.5}, "isochoric_specific_heat_at_298_K_J_per_g_K": 0.362, "mean_on_site_force_constant_N_per_m": {"Y": 188, "Zr": 216, "N": 157}, "rms_displacement_along_one_axis_at_298_K_Å": {"Y": 0.058, "Zr": 0.057, "N": 0.068}, "rms_displacement_along_one_axis_at_0_K_Å": {"Y": 0.034, "Zr": 0.033, "N": 0.054}, "rms_displacement_by_axis_at_298_K_Å": {"Y": {"a": 0.059, "b": 0.057, "c": 0.059}, "Zr": {"a": 0.059, "b": 0.058, "c": 0.057}, "N": {"a": 0.069, "b": 0.067, "c": 0.067}}}, "structure": {"cell": {"a": 11.471, "b": 3.399, "c": 5.756, "beta": 105.05}, "sites": [["Y", "4i", 0.3799, 0, 0.1436], ["Zr", "4i", 0.1407, 0, 0.3518], ["N", "2a", 0, 0, 0], ["N", "4i", 0.2511, 0, 0.742]], "relaxed_in": "r²SCAN", "starting_structure": "a calculated one from the Alexandria database"}, "ground_state": {"method": "r²SCAN", "program": "dft", "energy_above_hull_meV_per_atom": 42, "magnetic_order": "none"}, "notes_on_the_results": {"notes": ["The zone's boundary is listed only where a wave doubles the cell. The softest mode there has 50% of its kinetic energy on Y and 44% on Zr, and moves the atoms mostly along c."]}, "run_times": {"this_property": ["r²SCAN single point, 96 runs: from 7 s (7 atoms, 960 k-points) to 2.8 min (28 atoms, 240 k-points) on 16 vCPUs, summing to 96 min.", "r²SCAN single point, 34 runs: from 29 s (7 atoms, 960 k-points) to 8.8 min (28 atoms, 240 k-points) on 4 vCPUs, summing to 1.9 h.", "r²SCAN single point, 5 runs: from 3 s (14 atoms, 480 k-points) to 6 s (28 atoms, 240 k-points) on one H100 GPU, summing to 23 s.", "phonopy, phonon spectrum and thermal properties from given force constants (7 atoms): 2 s on 4 vCPUs (AMD EPYC).", "phonopy, phonon density of states from given force constants (7 atoms): 2 s on 4 vCPUs (Intel Xeon).", "phonopy, phonon dispersion from given force constants (7 atoms): 2 s on 4 vCPUs (AMD EPYC).", "Together these used 33 vCPU-hours and 23 s of an H100."]}}